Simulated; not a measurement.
{"formula": "Yb2AmNbO6", "space_group": "Pc", "property": "relaxed structure and formation energy", "method": {"name": "r²SCAN", "program": "dft", "known_error": "On compounds of Pa to Cm in our tests, with or without rVV10, it missed over 50 measured formation enthalpies by 0.07 to 0.08 eV per atom and 147 volumes by 2.2% on average."}, "notes": ["One compound that might be among its lowest competing phases, Yb₅Am₁₁O₂₄ (structure by analogy, space group P1, with 40 atoms in its primitive cell), went uncalculated, so the energy above the hull may be too low.", "DFT took every step of the relaxation. No distortion of lower symmetry was looked for, except any that an order of spins or orbitals brings, so the crystal may be unstable against one.", "The values with spin–orbit coupling rest on a further run, with no atom moved and the spins started along c. All the others leave it out. With Pa to Cm we haven't tested the coupling's effect on the formation energy against measurement, and it can differ much between functionals and between programs.", "The hull is built from a list of measured and predicted phases of these elements, in the same method. Most of those were relaxed by a learned potential and then loosely by DFT, which in a few left the potential's cell as it was.", "In our tests the cohesive energies of 22 transition metals missed by 0.4 eV per atom on average, and a compound carries its elements' errors in proportion.", "In our tests the cohesive energies of Th to Cm missed by up to 1 eV per atom.", "The density takes Am's mass number as 243.", "A label such as Yb1 counts that element's sites, in the structure's order.", "Our list of phases has no other structure of this formula, so none was compared.", "Nearly all the compounds of Am from which the hull is built are copies of like elements' compounds, so a missing competing phase is likelier than usual.", "r²SCAN binds trivalent Yb too weakly, by about 0.6 eV for each Yb atom beyond its usual error, and divalent YbCl₂ by 0.4, in our tests against measurement. It also puts Yb's filled 4f levels too high, which narrows the gap of a compound of divalent Yb or closes it.", "A partly filled 5f shell has several states in r²SCAN, and a calculation can end in one that is up to 0.1 eV per atom above the lowest, with another gap and another ranking of the magnetic orders. In our tests against measurement, r²SCAN bound trivalent americium too weakly, by about 0.8 eV for each Am atom, and tetravalent by 0.4. So it can make americium divalent where it really isn't.", "The moments on americium are the spins alone, without the orbital moment. In trivalent americium, the usual kind, the orbital moment cancels the spin, so americium may really have no moment.", "Americium has no stable isotope, so this crystal is radioactive.", "r²SCAN can give a metal moments that are too large, or that the real one lacks, and can choose the wrong order."], "caution": "Some of these results are doubtful; see the notes after them.", "structure": {"cell": {"a": 5.623, "b": 5.865, "c": 9.868, "beta": 124.92}, "sites": [["Yb", "2a", 0, 0.1847, 0], ["Yb", "2a", 0.2257, 0.2543, 0.7491], ["Am", "2a", 0.4549, 0.303, 0.4963], ["Nb", "2a", 0.7224, 0.2519, 0.2466], ["O", "2a", 0.0576, 0.052, 0.3052], ["O", "2a", 0.3679, 0.4279, 0.187], ["O", "2a", 0.4631, 0.0251, 0.6802], ["O", "2a", 0.6223, 0.2876, 0.0158], ["O", "2a", 0.8514, 0.1996, 0.4817], ["O", "2a", 0.9584, 0.4581, 0.8148]], "relaxed_in": "r²SCAN", "before_relaxation": {"source": "a guess, made by putting other elements into another crystal's structure, with its cell estimated from like compounds, by learned potentials and a fit to DFT's volumes", "space_group": "Pc", "cell": {"a": 5.639, "b": 5.937, "c": 9.916, "beta": 124.44}, "sites": [["Yb", "2a", 0, 0.1974, 0], ["Yb", "2a", 0.2308, 0.2437, 0.7473], ["Am", "2a", 0.4576, 0.3135, 0.4914], ["Nb", "2a", 0.7304, 0.2453, 0.246], ["O", "2a", 0.0834, 0.0736, 0.3057], ["O", "2a", 0.3912, 0.4318, 0.1924], ["O", "2a", 0.4929, 0.0393, 0.6743], ["O", "2a", 0.623, 0.3055, 0.0175], ["O", "2a", 0.8352, 0.1909, 0.4769], ["O", "2a", 0.985, 0.4725, 0.8216]]}}, "values": {"formation_energy_eV_per_atom": -3.284, "energy_above_hull_meV_per_atom": 21, "cohesive_energy_eV_per_atom": 6.27, "band_gap_eV": 0.0, "states_at_fermi_level_per_eV_per_atom": 0.78, "unenhanced_sommerfeld_coefficient_mJ_per_K2_per_mol_of_atoms": 1.84, "density_g_per_cm3": 9.68, "volume_Å3_per_atom": 13.34, "magnetic_order": "ferromagnetic", "kind_of_order_is_decided_in_this_method": true, "net_moment_μB_per_formula_unit": 6.0, "formation_energy_with_spin_orbit_eV_per_atom": -3.293, "band_gap_with_spin_orbit_eV": 0.0, "states_at_fermi_level_with_spin_orbit_per_eV_per_atom": 1.04, "dimensions_of_bonding": 3, "is_polar": true, "nearest_neighbours_Å": {"Nb–O": 2.0, "Yb–O": 2.24, "Am–O": 2.39}, "neighbours": {"Yb1": "8 O (6 at 2.30 to 2.54 and 2 at 2.94 to 3.01 Å) [1 more O at 3.47 Å]", "Yb2": "6 O at 2.24 to 2.28 Å [YbO₆ octahedron, angles 83 to 95°]", "Am": "8 O at 2.39 to 2.92 Å [1 more O at 3.37 Å]", "Nb": "6 O (1 at 2.00, 1 at 2.01 and 4 at 2.02 Å) [NbO₆ octahedron, angles 85 to 94°]", "O1": "1 Nb at 2.00 Å, 3 Yb (1 at 2.24, 1 at 2.54 and 1 at 2.94 Å) and 1 Am at 2.43 Å", "O2 and O6": "1 Nb at 2.01 to 2.02 Å, 2 Yb at 2.25 to 2.34 Å and 2 Am at 2.69 to 2.92 Å", "O3": "1 Nb at 2.02 Å, 3 Yb (1 at 2.26, 1 at 2.48 and 1 at 3.01 Å) and 1 Am at 2.42 Å", "O4 and O5": "1 Nb at 2.02 Å, 2 Yb at 2.27 to 2.37 Å and 1 Am at 2.39 to 2.55 Å"}, "shortest_distances_of_other_pairs_Å": {"Yb–Yb": 3.27, "Yb–Am": 3.28, "Yb–Nb": 3.28, "Am–Nb": 3.31}, "lowest_mixture_of_other_formulas": [{"formula": "Yb3NbO6", "space_group": "R-3", "share_of_atoms": 0.5, "formation_energy_eV_per_atom": -3.395, "structure_is_by_analogy": true}, {"formula": "YbAm2NbO6", "space_group": "P2_1/c", "share_of_atoms": 0.5, "formation_energy_eV_per_atom": -3.215, "structure_is_by_analogy": true}], "energy_above_that_mixture_meV_per_atom": 21}, "notes_on_the_results": {"notes": ["The states at the Fermi level are averaged over about 0.1 eV. Its bands overlap so little that this average may be what gives it most of them, so they and the Sommerfeld coefficient are only rough.", "Through its 8 O, Yb1 shares faces with 1 Yb and 1 Nb, edges with 2 Yb, 4 Am and 2 Nb, and corners with 5 Yb, 2 Am and 1 Nb. Through its 6 O, Yb2 shares faces with 1 Yb and 1 Am, edges with 2 Yb and 2 Am, and corners with 1 Yb (Yb–O–Yb 116°), 1 Am and 6 Nb. Through its 8 O, Am shares faces with 1 Yb and 1 Nb, edges with 6 Yb and 2 Nb, and corners with 3 Yb, 4 Am and 1 Nb. Through its 6 O, Nb shares faces with 1 Yb and 1 Am, edges with 2 Yb and 2 Am, and corners with 7 Yb and 1 Am.", "The formation energy is relative to fcc Yb, distorted double hcp Am (antiferromagnetic in r²SCAN, unlike the real metal), bcc Nb and O₂ molecules.", "The relaxed crystal is itself among the listed phases, one built by analogy with a form of Ca₂NdNbO₆.", "Any gap is under 0.05 eV, as the valence and conduction bands touch or nearly do. r²SCAN puts the filled 5f levels of americium too high and the empty ones too low, which can close a gap, and then makes its magnetic order unreliable.", "Spin–orbit coupling's change in the states at the Fermi level is so large that it may come from a sharp peak in the density of states, and is then unreliable.", "With an open 4f shell on Yb, the crystal may really have a gap: in our tests r²SCAN left none in NaYbS₂, to which HSE06 gave 2.2 eV."]}, "run_times": {"relaxation_and_ground_state": ["r²SCAN single point (20 atoms, 36 k-points, spin-polarised): 20 min on 4 vCPUs (Intel Xeon).", "r²SCAN single point, 32 runs (spin-polarised, light settings): from 2.9 min (20 atoms, 96 k-points) to 2.0 h (40 atoms, 48 k-points) on 16 vCPUs, summing to 24 h.", "r²SCAN single point, 4 runs (spin-polarised): from 21 min (20 atoms, 350 k-points) to 3.2 h (40 atoms, 180 k-points) on 32 vCPUs (Intel Xeon), summing to 5.6 h.", "r²SCAN relaxation, with its SCF unconverged, 2 runs (spin-polarised): 8.2 min (20 atoms, 150 k-points) and 61 min (40 atoms, 180 k-points) on 16 vCPUs (Intel Xeon).", "r²SCAN relaxation, 2 runs (spin-polarised): 51 min (20 atoms, 150 k-points, 8 steps) and 84 min (40 atoms, 180 k-points, 6 steps) on 32 vCPUs.", "r²SCAN single point, with its SCF unconverged, 7 runs (spin-polarised): from 14 min (20 atoms, 350 k-points) to 2.0 h (40 atoms, 48 k-points, light settings) on 16 vCPUs, summing to 7.1 h.", "r²SCAN single point with band energies, with its SCF unconverged, 4 runs (20 atoms, 360 k-points, spin-polarised): from 16 min to 40 min (both of those: bands at 227 k-points) on 16 vCPUs (Intel Xeon), summing to 2.0 h.", "r²SCAN single point with band energies, 2 runs (20 atoms, 360 k-points, spin-polarised): 13 min (bands at 15 k-points) and 23 min (bands at 227 k-points) on 32 vCPUs (Intel Xeon).", "r²SCAN single point with density of states (20 atoms, 80 k-points, 640-point k-mesh for the density of states, spin-polarised): 13 min on 16 vCPUs (Intel Xeon).", "r²SCAN+SOC single point with density of states (20 atoms, 80 k-points, 640-point k-mesh for the density of states): 37 min on 16 vCPUs (Intel Xeon).", "Together these used 841 vCPU-hours."]}}